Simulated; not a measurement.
{"material": "amorphous SiO₂/largely crystalline HfO₂ with an oxide layer of 75% Pb and 25% Ta", "family": "dipole layers between amorphous silica and largely crystalline hafnia", "design": {"dopant": "Pb", "codopant": "Ta", "share": 25}, "added_cations_1e14_per_cm2": {"Pb": 5.44, "Ta": 1.81}, "method": "Learned potentials made this structure. NEP89 quenched the two films, and PET-MAD relaxed them, and then, with every mass set to 25 u, melted the middle of the stack at 5000 K, held it at 3200 K for 4.5 ps, cooled it to 1400 K in 9 ps and then to 100 K, and relaxed it. r²SCAN at 500 eV (PAW, Γ point, dipole correction) then relaxed it for up to 12 steps, towards 0.12 eV/Å. Atoms tagged 0 stayed where the potentials put them, and those tagged 2 moved as one body. The undoped stacks' and crystalline oxides' values were calculated beforehand in the DFT code, with the same PAW files. A threshold shift is the vacuum step of a blank, which is the same stack with a layer of HfO₂, less this stack's.", "check_against_measurements": "This method missed its check: for six elements, differences between mean shifts were 0.32 V off, where 0.25 was allowed and predicting no change gives 0.44. That supports a large change's direction, and not its size. The other quantities are unchecked. No measured shift was compared for Pb.", "limits": "There is no silicon channel, gate metal or fixed charge, and the layer was put at the interface by hand. The potentials have no explicit long-range electrostatics. PET-MAD's energies favour large dipoles more than r²SCAN's do, so it probably exaggerates differences between layers. The slab's free faces can set its gap. The melt's height is fixed by an assumed volume for each oxide, which the added thickness mostly repeats.", "note": "This is one small glass. Its step scatters from glass to glass by 0.6 to 1.2 V, depending on the layer, so only the mean of many is a prediction. A state's shares are as the DFT code divides it among the atoms, and another division would give other shares.", "zero_of_the_shifts": "The blank only adds HfO₂ to HfO₂, which should shift nothing, yet its vacuum step lies 0.26 ± 0.05 V from that of the stack with no layer, for an unknown cause. So the zero of these shifts is unsure by about that much, and those from the blank were mostly more negative than the measured ones.", "threshold_shift_of_all_cells_V": {"mean": -0.718, "standard_error": 0.073, "cells": 128, "mean_from_the_stack_with_no_layer": -0.453}, "r2SCAN": {"vacuum_step_hafnia_less_silica_eV": 1.23, "slab_gap_eV": 2.154, "highest_filled_state_shares": {"O": 0.96, "Si": 0.0, "Hf": 0.04, "Pb": 0.0, "Ta": 0.0}, "lowest_empty_state_shares": {"O": 0.56, "Si": 0.44, "Hf": 0.0, "Pb": 0.0, "Ta": 0.0}, "threshold_shift_V": -2.181, "largest_force_left_eV_per_angstrom": 0.359, "dopants": {"Pb": {"effective_coordination_number": 3.11, "oxygen_bond_angstrom": 2.316, "share_of_its_oxygens_on_Si": 0.28, "share_of_its_oxygens_on_Hf": 0.61}, "Ta": {"effective_coordination_number": 4.67, "oxygen_bond_angstrom": 1.937, "share_of_its_oxygens_on_Si": 0.0, "share_of_its_oxygens_on_Hf": 0.62}}, "Si_O_Si_bridges": 45, "oxygens_on_one_Si": 5, "O_O_bonds": 0}, "structure_from_the_learned_potentials": {"cell_angstrom": [10.5, 10.5, 30.0], "elements": "O O O O Si O O Si O O O Si O O Si O O Si O O O O O O O O O O Si O Si O Si O O Si O Si O O O O Si O Si O O Si O O Si Si Si O O Si O O O O O Si Si O Si Si O Si Si Si O O O O O O O O O O Hf Hf Hf Hf Hf O Hf O O Hf Hf O O O O O O O O Hf O O O Hf Hf O Hf O O Hf Hf O Hf O O Hf O O O O O O Hf O O Hf Hf Hf O O Hf Hf Hf O Hf O O O O O O O O O Pb O O O O O Pb O Pb O O Pb O O O Pb Ta Ta Pb", "tags": "0100001010110000100011001011011001110111011010101010100011111110001101102121212122212111221212222211221212211112222121111221121121112222111112211111111111111111111", "positions_angstrom": [[1.927, 1.31, 7.816], [8.006, 7.043, 10.048], [3.949, 4.829, 6.044], [0.362, 1.265, 5.695], [1.901, 1.433, 6.183], [4.692, 8.739, 5.56], [5.415, 5.625, 14.5], [2.369, 4.428, 6.174], [0.868, 2.576, 9.884], [0.579, 6.617, 7.618], [0.26, 6.658, 11.941], [5.504, 5.598, 12.908], [9.398, 4.539, 7.395], [5.057, 4.369, 8.245], [8.849, 8.543, 6.24], [2.846, 0.21, 5.668], [1.758, 7.591, 13.896], [0.757, 1.27, 8.932], [10.086, 7.746, 5.519], [2.122, 8.178, 6.039], [9.449, 0.613, 11.668], [8.839, 4.94, 11.386], [7.41, 8.107, 5.607], [7.438, 3.297, 8.621], [5.286, 2.596, 10.0], [5.612, 6.641, 6.854], [4.826, 7.99, 9.808], [2.496, 7.815, 11.192], [5.364, 5.053, 6.814], [1.346, 1.393, 12.167], [4.101, 3.034, 12.58], [6.166, 9.104, 7.678], [8.04, 3.655, 7.144], [3.004, 3.299, 11.396], [0.235, 5.235, 9.712], [8.204, 8.342, 9.221], [9.86, 1.13, 8.127], [0.486, 0.164, 11.533], [4.618, 1.478, 12.203], [0.632, 4.023, 12.057], [2.357, 2.89, 5.621], [7.556, 9.407, 12.638], [7.558, 5.822, 11.076], [6.804, 4.389, 6.333], [1.479, 2.817, 11.382], [1.598, 4.3, 7.63], [4.556, 9.128, 12.209], [5.981, 8.136, 6.371], [8.131, 9.696, 9.961], [1.528, 5.65, 5.42], [5.445, 1.213, 10.786], [9.491, 1.085, 6.54], [6.075, 3.792, 9.329], [8.904, 10.156, 6.088], [3.611, 9.394, 7.866], [0.962, 7.053, 6.101], [5.373, 4.037, 12.434], [0.879, 0.005, 9.953], [0.652, 9.275, 12.3], [6.972, 1.09, 11.258], [6.451, 5.044, 10.25], [8.02, 10.398, 11.516], [4.124, 7.878, 11.335], [8.875, 8.168, 7.814], [4.966, 9.235, 8.757], [0.256, 5.11, 8.133], [4.432, 6.451, 12.051], [10.409, 5.235, 11.28], [3.306, 9.262, 6.267], [1.358, 7.806, 12.351], [5.111, 0.057, 9.695], [8.444, 2.309, 6.32], [2.534, 6.482, 24.518], [6.276, 1.133, 17.321], [2.53, 1.233, 24.521], [6.048, 4.162, 17.027], [6.032, 8.922, 24.577], [9.548, 10.378, 20.947], [4.279, 1.273, 22.567], [6.052, 5.328, 20.867], [9.533, 5.111, 23.047], [4.282, 2.526, 24.151], [0.783, 7.775, 24.149], [4.477, 4.167, 15.615], [7.781, 7.775, 24.148], [4.165, 0.45, 18.672], [9.247, 3.867, 19.318], [7.548, 10.061, 18.936], [7.781, 1.275, 22.566], [0.782, 2.525, 24.15], [0.738, 0.989, 20.332], [2.533, 8.923, 24.58], [10.096, 9.004, 16.74], [0.784, 3.996, 22.761], [0.778, 1.274, 22.565], [2.532, 3.674, 24.578], [9.531, 6.479, 24.519], [7.779, 6.525, 22.564], [3.265, 5.697, 16.17], [2.546, 4.325, 19.218], [6.03, 6.482, 24.519], [9.532, 3.671, 24.572], [2.508, 0.053, 20.934], [2.534, 10.361, 23.052], [0.279, 7.403, 17.814], [6.032, 1.233, 24.521], [6.032, 5.112, 23.048], [8.714, 2.888, 17.51], [0.72, 0.811, 18.396], [8.034, 6.686, 20.349], [5.596, 9.367, 19.053], [7.782, 9.248, 22.761], [6.032, 10.362, 23.051], [9.533, 8.919, 24.572], [6.033, 3.673, 24.576], [7.892, 0.952, 20.382], [4.28, 6.523, 22.562], [5.284, 8.352, 17.358], [7.264, 2.816, 19.746], [1.876, 6.277, 18.519], [4.395, 5.621, 18.757], [4.282, 3.996, 22.762], [4.282, 7.774, 24.149], [2.82, 5.318, 20.892], [9.612, 2.267, 20.375], [7.782, 2.526, 24.15], [4.436, 6.67, 20.542], [6.032, 4.23, 19.077], [4.282, 9.246, 22.762], [2.169, 2.542, 20.29], [3.555, 7.229, 17.565], [3.934, 1.42, 20.483], [9.534, 10.361, 23.049], [0.786, 9.248, 22.762], [2.532, 5.111, 23.049], [7.782, 3.998, 22.76], [5.873, 0.293, 20.826], [8.354, 0.997, 15.456], [5.462, 2.291, 15.361], [10.156, 6.098, 16.481], [7.781, 5.389, 18.768], [9.532, 1.229, 24.522], [0.781, 6.522, 22.564], [9.316, 5.169, 20.88], [0.44, 2.269, 16.875], [3.438, 3.376, 14.004], [3.621, 0.124, 15.807], [2.023, 8.232, 16.855], [6.941, 6.273, 12.477], [3.358, 2.94, 17.004], [1.352, 9.645, 15.339], [0.62, 3.89, 18.542], [1.295, 5.558, 14.946], [7.929, 3.852, 15.043], [4.414, 3.145, 19.525], [5.683, 9.95, 13.837], [6.26, 7.82, 20.238], [9.405, 7.552, 19.265], [3.8, 8.2, 19.477], [7.996, 9.527, 16.645], [7.41, 2.416, 16.133], [4.41, 1.324, 16.893], [7.762, 5.779, 16.073]]}, "structure_after_r2SCAN": {"cell_angstrom": [10.5, 10.5, 30.0], "elements": "O O O O Si O O Si O O O Si O O Si O O Si O O O O O O O O O O Si O Si O Si O O Si O Si O O O O Si O Si O O Si O O Si Si Si O O Si O O O O O Si Si O Si Si O Si Si Si O O O O O O O O O O Hf Hf Hf Hf Hf O Hf O O Hf Hf O O O O O O O O Hf O O O Hf Hf O Hf O O Hf Hf O Hf O O Hf O O O O O O Hf O O Hf Hf Hf O O Hf Hf Hf O Hf O O O O O O O O O Pb O O O O O Pb O Pb O O Pb O O O Pb Ta Ta Pb", "tags": "0100001010110000100011001011011001110111011010101010100011111110001101102121212122212111221212222211221212211112222121111221121121112222111112211111111111111111111", "positions_angstrom": [[1.927, 1.31, 7.816], [8.201, 6.978, 10.115], [3.949, 4.829, 6.044], [0.362, 1.265, 5.695], [1.901, 1.433, 6.183], [4.692, 8.739, 5.56], [5.509, 5.408, 14.501], [2.369, 4.428, 6.174], [0.892, 2.575, 9.871], [0.579, 6.617, 7.618], [0.177, 6.629, 11.936], [5.592, 5.532, 12.922], [9.398, 4.539, 7.395], [5.057, 4.369, 8.245], [8.849, 8.543, 6.24], [2.846, 0.21, 5.668], [1.722, 7.391, 13.933], [0.757, 1.27, 8.932], [10.086, 7.746, 5.519], [2.122, 8.178, 6.039], [9.517, 0.528, 11.821], [8.882, 4.78, 11.358], [7.41, 8.107, 5.607], [7.438, 3.297, 8.621], [5.318, 2.597, 9.96], [5.612, 6.641, 6.854], [4.782, 7.992, 9.802], [2.488, 7.553, 11.221], [5.364, 5.053, 6.814], [1.417, 1.358, 12.141], [4.207, 2.957, 12.474], [6.166, 9.104, 7.678], [8.04, 3.655, 7.144], [3.086, 3.212, 11.313], [0.248, 5.233, 9.703], [8.397, 8.284, 9.302], [9.86, 1.13, 8.127], [0.55, 0.104, 11.57], [4.787, 1.428, 12.139], [0.743, 4.009, 12.023], [2.357, 2.89, 5.621], [7.378, 9.454, 12.547], [7.648, 5.747, 11.092], [6.804, 4.389, 6.333], [1.551, 2.774, 11.356], [1.598, 4.3, 7.63], [4.344, 9.171, 12.163], [5.981, 8.136, 6.371], [8.341, 9.65, 10.002], [1.528, 5.65, 5.42], [5.586, 1.212, 10.715], [9.491, 1.085, 6.54], [6.089, 3.819, 9.33], [8.904, 10.156, 6.088], [3.611, 9.394, 7.866], [0.962, 7.053, 6.101], [5.426, 4.015, 12.317], [0.857, 0.002, 9.953], [0.792, 9.208, 12.289], [7.154, 1.159, 11.049], [6.509, 5.1, 10.189], [8.063, 10.412, 11.525], [4.095, 7.845, 11.348], [8.875, 8.168, 7.814], [4.966, 9.235, 8.757], [0.256, 5.11, 8.133], [4.585, 6.492, 12.108], [10.435, 5.185, 11.278], [3.306, 9.262, 6.267], [1.37, 7.684, 12.402], [5.184, 0.058, 9.66], [8.444, 2.309, 6.32], [2.676, 5.742, 24.443], [6.332, 1.562, 17.677], [2.672, 0.493, 24.446], [6.155, 3.982, 16.839], [6.174, 8.182, 24.502], [9.671, 9.693, 20.814], [4.421, 0.532, 22.492], [6.165, 4.56, 20.739], [9.675, 4.371, 22.972], [4.425, 1.786, 24.076], [0.926, 7.034, 24.074], [4.545, 3.898, 15.561], [7.923, 7.035, 24.073], [4.434, -0.149, 18.669], [9.35, 3.234, 19.311], [7.519, 9.62, 18.674], [7.924, 0.535, 22.491], [0.925, 1.784, 24.074], [0.883, 0.303, 20.184], [2.675, 8.183, 24.505], [10.111, 8.449, 16.812], [0.926, 3.256, 22.686], [0.92, 0.534, 22.49], [2.675, 2.934, 24.503], [9.673, 5.739, 24.444], [7.922, 5.785, 22.489], [3.281, 5.358, 16.04], [2.647, 3.71, 19.124], [6.173, 5.741, 24.444], [9.675, 2.93, 24.497], [2.656, -0.621, 20.822], [2.677, 9.621, 22.977], [0.373, 6.838, 17.874], [6.174, 0.492, 24.446], [6.174, 4.371, 22.973], [8.829, 2.474, 17.4], [0.95, 0.294, 18.192], [8.127, 5.976, 20.324], [5.711, 8.683, 19.088], [7.924, 8.508, 22.686], [6.174, 9.621, 22.976], [9.675, 8.179, 24.497], [6.175, 2.933, 24.5], [8.028, 0.321, 20.326], [4.422, 5.782, 22.487], [5.395, 7.734, 17.355], [7.46, 2.248, 19.88], [1.982, 5.67, 18.497], [4.496, 4.957, 18.668], [4.424, 3.256, 22.686], [4.424, 7.033, 24.074], [2.979, 4.599, 20.83], [9.789, 1.562, 20.235], [7.925, 1.786, 24.074], [4.6, 5.923, 20.49], [6.185, 3.46, 18.886], [4.424, 8.506, 22.687], [2.29, 1.866, 20.209], [3.642, 6.686, 17.606], [4.036, 0.776, 20.477], [9.676, 9.621, 22.974], [0.928, 8.507, 22.687], [2.675, 4.371, 22.973], [7.924, 3.257, 22.685], [6.044, -0.429, 20.798], [8.134, 0.524, 15.462], [5.488, 1.926, 15.398], [10.32, 5.582, 16.482], [7.887, 4.734, 18.717], [9.675, 0.489, 24.446], [0.924, 5.782, 22.489], [9.471, 4.501, 20.83], [0.533, 1.933, 16.764], [3.556, 3.18, 13.913], [3.827, -0.114, 16.016], [2.122, 7.825, 17.084], [7.059, 6.163, 12.509], [3.372, 2.708, 16.976], [1.445, 9.385, 15.768], [0.725, 3.313, 18.505], [1.335, 5.262, 14.821], [8.007, 3.518, 14.948], [4.476, 2.42, 19.301], [5.493, 9.927, 13.897], [6.41, 7.137, 20.221], [9.48, 6.923, 19.284], [3.939, 7.53, 19.518], [8.026, 8.965, 16.492], [7.446, 2.121, 16.046], [4.492, 1.14, 17.149], [7.86, 5.429, 16.087]]}, "run_times": ["melt and quench of 2 cells with the learned potential PET-MAD, 64 runs (163 atoms): 2,686 to 6,185 s each on 4 vCPUs (AMD EPYC).", "r²SCAN relaxation, 128 runs (163 atoms): 104 to 767 s each on 16 vCPUs (AMD EPYC, Intel Xeon).", "HSE06 single point, 4 runs (163 atoms): 394 to 766 s each on 16 vCPUs (AMD EPYC, Intel Xeon)."]}